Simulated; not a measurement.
{"step": "CH2NH2* → CH2NH* + H*", "face": "CoSi₂(111)", "about": "Part of a network of reactions for the thermal atomic layer deposition of CoSi2 on itself. The slab was cut from the crystal at rev-vdW-DF2's lattice (a = 5.349 Å), and is 10.7 Å thick, with its lowest 50% of atoms held and Si outermost. In rev-vdW-DF2 it had the lowest surface energy of 18 endings of 9 low-index faces that aren't polar, each in its smallest cell, at chemical potentials midway between those of the film's equilibria with its two neighbouring solids. In rev-vdW-DF2's tests of this slab with Cl, CO and an adatom, a finer k-mesh than the energies' moved an energy of adsorption by up to 0.02 eV (1.6%), a wider cell (where the site was the same) by 0.01 eV (1.2%), and more held layers by 0.09 eV (7.5%), where the percentages are of those energies' mean size.", "method": "Plane-wave PAW DFT in our DFT code. rev-vdW-DF2 made the structures and vibrations, from starts that learned potentials proposed, and r²SCAN+rVV10, optB88-vdW and RPBE are single points on those structures. optB88-vdW is close kin to rev-vdW-DF2, so their agreement shows little, and RPBE has no dispersion, so it binds large fragments too weakly. A star marks what is adsorbed. Each fragment is alone in its cell on a clean face, where a film that grows is crowded and rough. Energies are electronic, with no zero-point energy unless they say so. The slab is Co36Si72, with its lowest 54 atoms held, in a cell of 1.12 nm² by 27.5 Å, with a dipole correction. Its k-mesh is 2×2 shifted for structures and 3×3 shifted for energies, which are extrapolated from a Gaussian smearing of 0.2 eV. Each energy had a search for lower electronic states. rev-vdW-DF2's also tested for a magnet, and the other methods have spin only where it found one. Wavenumbers are with the slab held still, so by the reduced mass the stretch of a bond to one of its atoms is too low, by up to about half where that atom is much the lighter. Reactants and products are each at their lowest found, and apart, from runs that aren't among those timed here. Atoms count as bonded within 1.22 times the sum of their covalent radii plus 0.1 Å, and hollows of different stacking aren't told apart.", "search": "The learned potential PET-MAD began 18 scans and 40 guesses with the bonds half made, and refined the lowest, which it also tried at 24 other places. Another learned potential climbed from 32 copies of the lowest tops. DFT tried 4 of the lowest paths, and a lower one may exist. Moves between sites and conformers are taken to be faster than the step. One calculator jumped between all these structures, which is the likely cause of any warning on its trajectory's energy.", "known_errors": ["Against 15 barriers of small molecules on Ru, Rh, Ir and NiAl, derived from measurements (three are those of functionals that match molecular beams, one of them RPBE), the mean absolute error was 0.41 eV (46% of the mean size) in rev-vdW-DF2, 0.50 (55%) in r²SCAN+rVV10, 0.35 (39%) in optB88-vdW and 0.16 (18%) in RPBE. On average rev-vdW-DF2 put the 7 from the gas 0.56 eV (77%) too low, the 5 splittings on the surface 0.29 eV (31%) too low and the 3 recombinations 0.28 eV (22%) too high. In rev-vdW-DF2, 29 differences between them of over 0.2 eV (0.87 on average) were 58% off, and 86% had the right sign. So rev-vdW-DF2 missed our pass mark (0.2 eV and 25%, with differences under 50% off and 85% right in sign). RPBE met it. Trends between faces are barely tested. No measured case had a halogen, a precursor or a large ligand, or was on Mo or a silicide.", "A random 162 steps were searched again on PET-MAD alone, about three times as hard and from another seed. In rev-vdW-DF2 its top was over 0.1 eV lower (about 14% of a typical barrier) in 24, and that much higher in 11. Only 10 of the lower ones were converged saddles that lead to the products, and those were at most 0.5 eV lower.", "As a test of the program alone, VASP made r²SCAN+rVV10 single points on the same structures for 1099 steps of smaller fragments without spin. Its barriers differed from our DFT code's by a mean 0.004 eV (0.6% of their mean size), and by at most 0.03."], "outcome": "The top is a saddle that was converged on DFT's forces, with a negative curvature along its mode. DFT relaxations from its two sides gave the structures before and after it. Those could stop at 0.05 eV/Å, so either may be a shelf and no true minimum.", "top_above_the_reactants_eV": {"rev-vdW-DF2": 1.03, "r²SCAN+rVV10": 1.11, "optB88-vdW": 1.06, "RPBE": 1.11, "range": "0.08 eV, 7% of their mean size (0.08 eV without RPBE)"}, "reaction_energy_eV": {"rev-vdW-DF2": -0.36, "r²SCAN+rVV10": -0.38, "optB88-vdW": -0.36, "RPBE": -0.28, "range": "0.10 eV, 29% of their mean size (0.02 eV without RPBE)", "signs": "agree"}, "rates": {"about": "By transition-state theory, at kT/h over the highest in free energy of the top and the two sides, with no tunnelling, diffusion or count of equivalent paths. Where two fragments meet, a constant is per site, and is to be multiplied by both coverages. The adsorbate's atoms vibrate harmonically on a rigid slab, with imaginary modes and those under 50 cm⁻¹ raised to that, which understates the entropy of what is loosely bound.", "°C": [200, 300, 400], "forward": {"rev-vdW-DF2_zero_point_change_to_the_top_eV": -0.2, "rev-vdW-DF2_prefactor_over_the_top_at_300_°C_per_s": "4.1e+12", "log10_rate_constant_per_s": {"rev-vdW-DF2": [3.7, 5.3, 6.4], "r²SCAN+rVV10": [2.9, 4.6, 5.9], "optB88-vdW": [3.4, 5.0, 6.2], "RPBE": [2.8, 4.6, 5.8], "range": [0.9, 0.7, 0.6], "range_without_RPBE": [0.8, 0.7, 0.5]}}, "backward": {"rev-vdW-DF2_zero_point_change_to_the_top_eV": -0.04, "rev-vdW-DF2_prefactor_over_the_top_at_300_°C_per_s": "9.3e+12", "log10_rate_constant_per_s": {"rev-vdW-DF2": [-1.5, 1.1, 2.9], "r²SCAN+rVV10": [-2.5, 0.2, 2.1], "optB88-vdW": [-1.8, 0.8, 2.7], "RPBE": [-1.5, 1.1, 2.9], "range": [1.0, 0.9, 0.8], "range_without_RPBE": [1.0, 0.9, 0.8]}}}, "in_rev-vdW-DF2": {"apart": {"CH2NH2*": "C to 1 Si; N to 1 Co", "CH2NH*": "C to 1 Si; N to 1 Co and 1 Si", "H*": "H to 1 Co and 1 Si"}, "along_the_path": {"before": {"eV_against_the_top_on_the_structures_mesh": -0.84, "parting_N4–H6_Å": 1.03, "bonded": "C to 1 Si; N to 1 Si"}, "top": {"eV_against_the_top_on_the_structures_mesh": 0.0, "parting_N4–H6_Å": 1.36, "bonded": "C to 1 Si; N to 1 Co and 1 Si; H to 1 Co and 1 Si"}, "after": {"eV_against_the_top_on_the_structures_mesh": -0.6, "parting_N4–H6_Å": 2.18, "bonded": "C to 1 Si; N to 1 Co and 1 Si; H to 1 Co and 1 Si"}}, "at_the_top": {"bonds_to_the_slab_Å": {"C1–Si(s)": [1.99], "N4–Si(s)": [1.94], "N4–Co(s)": [2.17], "H6–Co(s)": [1.66], "H6–Si(s)": [1.88]}, "own_bonds_Å": {"C1–H2": 1.1, "C1–H3": 1.1, "C1–N4": 1.51, "N4–H5": 1.03}, "bader_charge_e": -0.99, "bader_charges_e": {"C1": -0.29, "H2": 0.03, "H3": 0.04, "N4": -1.21, "H5": 0.38, "H6": 0.05}, "work_function_eV": {"clean": 5.15, "with_it": 4.4}, "d_band_centre_of_the_bonded_atoms_when_clean_eV": -1.26, "largest_move_of_a_slab_atom_Å": 0.15, "wavenumbers_cm-1": "1080i 164 246 305 437 501 667 823 882 940 1094 1148 1236 1393 1487 2944 3006 3262", "structure_Å": "C1 0.00 0.00 1.73; H2 0.31 -0.70 2.53; H3 -0.80 0.65 2.11; N4 1.20 0.82 1.34; H5 1.84 1.02 2.13; H6 2.04 -0.13 0.87; Si(s) -0.59 -0.96 0.10; Co(s) 1.45 0.05 -0.67; Si(s) 1.28 2.31 0.09; Si(s) 3.36 -1.13 -0.04"}}, "run_times": ["a search for a fragment's poses with the learned potential PET-MAD (114 atoms): 179 s on 16 vCPUs (AMD EPYC).", "a search for a step's saddles with the learned potential PET-MAD (114 atoms): 1,524 s on 16 vCPUs (AMD EPYC).", "rev-vdW-DF2 search for a saddle and its ends in our DFT code, with the learned potential PET-MAD choosing the steps, 2 runs (114 atoms): 760 to 1,091 s each on 16 vCPUs (AMD EPYC).", "rev-vdW-DF2 relaxation of a slab in our DFT code (108 atoms): 32 s on 16 vCPUs (AMD EPYC).", "rev-vdW-DF2 single point on a slab in our DFT code, with a search for lower electronic states, 3 runs (108 to 114 atoms): 19 to 486 s each on 16 vCPUs (AMD EPYC).", "r²SCAN+rVV10 single point on a slab in our DFT code, with a search for lower electronic states, 2 runs (108 to 114 atoms): 115 to 246 s each on 16 vCPUs (AMD EPYC).", "optB88-vdW single point on a slab in our DFT code, with a search for lower electronic states, 2 runs (108 to 114 atoms): 45 to 83 s each on 16 vCPUs (AMD EPYC).", "RPBE single point on a slab in our DFT code, with a search for lower electronic states, 2 runs (108 to 114 atoms): 34 to 53 s each on 16 vCPUs (AMD EPYC).", "searches for saddles and their ends with a learned potential, and not DFT (114 atoms): 8 s on one shared H100.", "rev-vdW-DF2 force constants of an adsorbate by finite differences in our DFT code (114 atoms): 797 s on 16 vCPUs (AMD EPYC)."]}